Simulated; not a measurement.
{"material": "perovskite PbTiO₃ with 6 Zr for Ti in 8 formula units, with its cations in a quasi-random order, stress-free", "wanted": "its permittivity, soft modes and gap, as a capacitor's dielectric", "series": ["perovskite ATiO₃ with 6 Zr for Ti in 8 formula units, with its cations in a quasi-random order, stress-free: A changes", "perovskite PbTiO₃ with n times 1 Zr for Ti, with its cations in a quasi-random order, stress-free: the share changes"], "method": "Plane-wave PAW DFT in VASP 6.6.1 (a patched build, r10), at 0 K and without spin, in a neutral periodic cell, Pb₈Ti₂Zr₆O₂₄. It has a cutoff of 600 eV, mostly the GW potentials, a correction for Pulay stress, and 8 k-points, moved a quarter of a step off Γ. Its cations' order is the one in that cell whose pair correlations are nearest to a random alloy's. The learned potential PET-MAD searched for distortions from 34 shaken starts, and PBEsol relaxed its lowest minimum. As the cell repeats, its remaining Ti atoms form endless rows of sites under 4 Å apart. Each functional relaxed the atoms and the lattice itself, and went on downhill wherever a vibration at Γ was unstable, alone or with a strain, whose stiffness was taken from the learned potential. So only distortions with this cell's period were tried. Force constants are by central differences: along all 117 directions in PBEsol, and along the soft and polar ones (27 in r²SCAN+rVV10 and 27 in the LDA) in the others, with PBEsol's between the rest. Optical permittivities and Born charges are by perturbation theory, which VASP doesn't have for meta-GGAs. So each permittivity that is labelled r²SCAN+rVV10 has that functional's structure and forces, but PBEsol's optical part and Born charges on that structure. For fields of 1 MV/cm, the atoms are relaxed at fixed strain under the field's forces on their zero-field Born charges, with the symmetry that the field leaves. Gaps are on a finer mesh through Γ. A hybrid's is for the r²SCAN+rVV10 structure, as PBEsol's gap there plus the hybrid's change from it on a coarse mesh. The dielectric-dependent hybrid is PBE0 with its share of exact exchange set to 1 over PBEsol's mean optical permittivity there.", "definitions": "Permittivities are relative and at fixed strain, for one domain with classical ions at 0 K, and have no part from moving walls, hopping defects or carriers. a, b and c are the conventional axes of the ideal perovskite structure, as this cell deforms them. Where it shears them, values along a, b and c are along the three perpendicular directions that lie nearest to them. A mean is a third of the trace. A numerical range is for every force constant being 0.1 eV/Å² stiffer or softer, and a permittivity is given as over a value where a direction that carries a dipole is too flat to resolve. The permittivity between two fields is the change in electric displacement over the change in field, each applied to the relaxed cell. An axis's soft mode is the lowest transverse vibration that gives at least a tenth of the ions' permittivity along it, or else the one that gives most. Where several give about a tenth, a slight change in the forces can change which that is. A negative frequency is an imaginary one. A polar distortion is one that allows a polarisation which the ions on their ideal sites wouldn't, and may be only a dopant's off-centring. Shifts are from the nearest ideal sites, less the anions' mean shift. Their polarisation has no part from the electrons, and includes that of the atoms that move around a dopant or vacancy, which isn't ferroelectricity. Space groups hold within 0.012 Å, and coordinations are Hoppe's effective ones. A cell's framework is the bonds of the cations on Ti's sites, up to 1.3 times each one's mean length. The cell counts as its phase while it keeps most of the ideal framework's bonds, gains few others, and keeps roughly its shape, so it may be tilted, distorted, or rebuilt around a dopant.", "known_errors": ["Against measurements, where the first method is judged by marks that were set beforehand. In these checks alone, a cell with any polar distortion counts as having a 1/ε of 0, since none of the measured crystals is ferroelectric.", "1/ε of zirconates, hafnates, scandates and like perovskites at room temperature, in r²SCAN+rVV10, PBEsol and the LDA: 22 values are off by a mean 10%, 13% and 11%, or with signs −2.5%, −8% and −2.3% (mark 20%). That passes.", "1/ε between undoped oxides or their axes, in r²SCAN+rVV10, PBEsol and the LDA: 20 changes are off by 23%, 24% and 26% of their mean size (mark 50%); the sign is right in 20, 20 and 20 of 20 (mark 80%). That passes. Scored again afterwards, with each polar cell's own permittivity: 20 changes are off by 24%, 26% and 26% of their mean size; the sign is right in 20, 19 and 20 of 20.", "1/ε with doping or alloying, in rutile, perovskites and MgO, where Al in rutile has only a sign, in r²SCAN+rVV10, PBEsol and the LDA: 7 changes are off by 132%, 122% and 136% of their mean size (mark 50%); the sign is right in 8, 5 and 7 of 10 (mark 80%). That misses. Scored again afterwards, with each polar cell's own permittivity: 7 changes are off by 62%, 72% and 63% of their mean size; the sign is right in 8, 6 and 7 of 10.", "The permittivity in a field has no check against measurements for such oxides.", "Undoped oxides' soft modes at room temperature, in r²SCAN+rVV10, PBEsol and the LDA: 11 values are off by a mean 17%, 27% and 15%, or with signs −14%, −27% and −9% (mark 15%). That misses.", "Undoped oxides' lattice constants at room temperature, in r²SCAN+rVV10, PBEsol and the LDA: 12 values are off by a mean 0.2%, 0.3% and 1.2%, or with signs −0.2%, −0.3% and −1.2% (mark 0.5%). That passes.", "Undoped oxides' optical permittivity, which for the first method is PBEsol's on its structure, in r²SCAN+rVV10, PBEsol and the LDA: 7 values are off by a mean 15%, 16% and 15%, or with signs 15%, 16% and 15% (mark 10%). That misses.", "Undoped oxides' gaps, mostly optical ones, in HSE06, the dielectric-dependent hybrid, r²SCAN+rVV10, PBEsol and the LDA: 18 values are off by a mean 8%, 6%, 29%, 42% and 40%, or with signs −2.6%, 3.0%, −29%, −42% and −40% (mark 10%); 11 changes are off by 38%, 20%, 38%, 48% and 43% of their mean size (mark 50%); the sign is right in 10, 11, 10, 9 and 10 of 11 (mark 80%). That passes.", "A ferroelectric cell's permittivity is that of one frozen domain. So a dopant or strain that makes it more polar can lower it here, and yet raise it at room temperature, by bringing the Curie point nearer. No such permittivity has a check against measurements.", "A finer k-mesh moved a soft mode's force constant by up to 0.1 eV/Å² in rutile, anatase and SrTiO₃, which is about 3% of a permittivity of 100, and 30% of one of 1,000. Equivalent axes can differ by as much. Four cases were repeated whole on finer meshes, which moved their gaps by under 1%.", "In the first 63 repeats in Quantum ESPRESSO, with other potentials, PBEsol's 1/ε differed by a median 3%. Soft crystals differed more: KTaO₃'s permittivity was about 330 here and 2,500 there, and BaO's 109 and 75.", "A doped cell is one arrangement, and not an average over them. So the arrangement, and the cell's shape, can decide the sign of a change, and of a trend with the share.", "The learned potential slightly favours polar forms. Of the first 135 cells that were searched again from another seed, two ended lower, by 1 and 4 meV per formula unit. "], "doubts": ["Some of these results are doubtful; see the notes after them."], "static_permittivity_along_a_b_c": {"r²SCAN+rVV10": [111, 111, 63.1], "PBEsol": [98.9, 98.9, 64.0], "LDA": [93.7, 93.7, 63.1]}, "mean_static_permittivity": {"r²SCAN+rVV10": 95.2, "PBEsol": 87.3, "LDA": 83.5}, "principal_static_permittivities": {"r²SCAN+rVV10": [45.2, 109, 132], "PBEsol": [45.5, 102, 114], "LDA": [49.8, 97.4, 103]}, "optical_permittivity_along_a_b_c": {"PBEsol on the r²SCAN+rVV10 structure": [6.53, 6.53, 6.41], "PBEsol": [6.55, 6.55, 6.43], "LDA": [6.61, 6.61, 6.51]}, "along b (the most polarisable axis in PBEsol)": {"static_permittivity's_numerical_range": {"r²SCAN+rVV10": [99.8, 128], "PBEsol": [90.3, 111], "LDA": [86.0, 104]}, "permittivity_between_fields_of_±1_MV_per_cm": {"r²SCAN+rVV10": 129, "PBEsol": 109, "LDA": 102}, "polarisation_gained_in_each_field_uC_per_cm2": {"r²SCAN+rVV10": [8.15, 14.52], "PBEsol": [7.5, 11.69], "LDA": [7.18, 10.68]}, "energy_stored_in_each_field_J_per_cm3": {"r²SCAN+rVV10": [3.82, 8.44], "PBEsol": [3.55, 6.49], "LDA": [3.43, 5.83]}}, "soft_mode_along_a_b_c_per_cm": {"r²SCAN+rVV10": [69, 69, 90], "PBEsol": [71, 71, 80], "LDA": [76, 76, 90]}, "its_share_of_the_ions'_permittivity": {"r²SCAN+rVV10": [0.24, 0.24, 0.11], "PBEsol": [0.31, 0.31, 0.14], "LDA": [0.29, 0.29, 0.16]}, "the_cell's_lowest_and_highest_optical_vibration_per_cm": {"PBEsol": [35, 780]}, "gap_eV": {"r²SCAN+rVV10": 3.16, "PBEsol": 2.71, "LDA": 2.62, "HSE06": 3.88, "dielectric-dependent hybrid": 3.9}, "dielectric-dependent_hybrid's_share_of_exact_exchange": 0.154, "space_group": {"r²SCAN+rVV10": "Cc, with a polar distortion", "PBEsol": "Cc, with a polar distortion", "LDA": "Cc, with a polar distortion"}, "a_b_c_A": {"r²SCAN+rVV10": [4.086, 4.086, 4.152], "PBEsol": [4.079, 4.079, 4.14], "LDA": [4.044, 4.044, 4.093]}, "angles_deg": {"r²SCAN+rVV10": [89.7, 90.3, 90.2], "PBEsol": [89.6, 90.4, 90.3], "LDA": [89.8, 90.2, 90.2]}, "volume_per_formula_unit_A3": {"r²SCAN+rVV10": 69.3, "PBEsol": 68.88, "LDA": 66.92}, "mean_polar_shift_of_Ti_along_a_b_c_A": {"r²SCAN+rVV10": [-0.135, 0.135, 0.249], "PBEsol": [-0.139, 0.139, 0.245], "LDA": [-0.136, 0.136, 0.231]}, "polarisation_of_the_ions'_shifts_by_formal_charges_uC_per_cm2": {"r²SCAN+rVV10": 43.3, "PBEsol": 43.0, "LDA": 41.2}, "mean_angle_at_the_anions_that_join_octahedra_deg": {"r²SCAN+rVV10": 161.6, "PBEsol": 161.1, "LDA": 160.3}, "what_explains_them_in_r²SCAN+rVV10": {"by_element": {"Pb": {"mean_bond_A": 2.63, "shortest_bond_A": 2.386, "coordination": 6.9, "largest_shift_A": 0.56, "mean_PBEsol_born_charge_along_a_b_c_e": [3.58, 3.58, 3.45]}, "Zr": {"mean_bond_A": 2.09, "shortest_bond_A": 2.018, "coordination": 5.8, "largest_shift_A": 0.21, "mean_PBEsol_born_charge_along_a_b_c_e": [5.93, 5.93, 5.87]}, "Ti": {"mean_bond_A": 1.922, "shortest_bond_A": 1.808, "coordination": 4.7, "largest_shift_A": 0.31, "mean_PBEsol_born_charge_along_a_b_c_e": [5.55, 5.55, 5.14]}, "O": {"largest_shift_A": 0.39, "mean_PBEsol_born_charge_along_a_b_c_e": [-3.14, -3.14, -3.05]}}, "framework's_bonds": {"ideal": 48, "lost": 0, "new": 0}, "valence_edge": {"over_the_mean_potential_at_the_oxygen_cores_eV": 122.5, "elements'_shares": {"O": 0.69, "Pb": 0.3}}, "conduction_edge": {"over_the_mean_potential_at_the_oxygen_cores_eV": 125.66, "elements'_shares": {"Ti": 0.44, "Pb": 0.29, "O": 0.16, "Zr": 0.11}}}, "changes": {"from": "perovskite PbTiO₃, stress-free", "1000 over the mean static permittivity": {"r²SCAN+rVV10": -4.1, "PBEsol": -4.7, "LDA": 4.0, "methods_agree_on_the_sign": "no"}, "the permittivity between fields of ±1 MV/cm along the most polarisable axis": {"r²SCAN+rVV10": 39.2, "PBEsol": 28.0, "LDA": -63.0, "methods_agree_on_the_sign": "no"}, "the gap, in eV": {"r²SCAN+rVV10": 1.1, "PBEsol": 1.01, "LDA": 1.09, "HSE06": 0.91, "dielectric-dependent hybrid": 1.06, "methods_agree_on_the_sign": "yes"}}, "a_further_search": "A search three times as long as the first, from another seed, ended no more than 0.5 meV per formula unit lower in PBEsol.", "r²SCAN+rVV10_structure": {"cell_A": [[8.171, -0.016, -0.025], [-0.016, 8.171, 0.025], [-0.025, 0.025, 8.303]], "fractional_positions": {"Pb": "0.9786 0.0080 0.0314; 0.9767 0.0136 0.5275; 0.9681 0.5297 0.0274; 0.9703 0.5319 0.5274; 0.4864 0.0170 0.0268; 0.4830 0.0136 0.5268; 0.4864 0.5233 0.0275; 0.4920 0.5214 0.5314", "Zr": "0.2471 0.2521 0.2563; 0.2479 0.2529 0.7563; 0.2450 0.7518 0.2568; 0.2436 0.7524 0.7562; 0.7476 0.2564 0.2562; 0.7482 0.2550 0.7568", "Ti": "0.7415 0.7579 0.2674; 0.7421 0.7585 0.7674", "O": "0.2965 0.2685 0.9964; 0.0009 0.2547 0.2046; 0.2382 0.9964 0.2007; 0.2315 0.2035 0.4964; 0.0016 0.2129 0.7617; 0.2911 0.9968 0.7659; 0.2534 0.7103 0.9977; 0.9940 0.7270 0.2368; 0.2871 0.4984 0.2617; 0.2670 0.7719 0.4980; 0.9927 0.7563 0.7298; 0.2453 0.4991 0.7046; 0.7281 0.2330 0.9980; 0.5032 0.2089 0.2659; 0.7795 0.9870 0.2442; 0.7897 0.2466 0.4977; 0.5036 0.2618 0.7007; 0.7368 0.9865 0.7300; 0.7613 0.7491 0.9843; 0.5135 0.7632 0.2300; 0.7437 0.5073 0.2298; 0.7509 0.7387 0.4843; 0.5130 0.7205 0.7442; 0.7730 0.5060 0.7368"}}, "notes_on_the_results": {"doubts": ["In r²SCAN+rVV10, PBEsol and the LDA the cell is polar, so its permittivity may be a frozen ferroelectric's, and far from that at room temperature."]}, "run_times": ["a search with the learned potential PET-MAD, 4 runs (20 to 40 atoms): 65 to 377 s each on 16 vCPUs (AMD EPYC, Intel Xeon).", "PBEsol relaxation in VASP, 3 runs (40 atoms): 637 to 1,117 s each on 32 vCPUs (AMD EPYC).", "PBEsol forces on displaced atoms in VASP, 7 runs (40 atoms): 1,727 to 3,958 s each on 32 vCPUs (AMD EPYC, Intel Xeon).", "r²SCAN+rVV10 relaxation in VASP (40 atoms): 1,177 s on 32 vCPUs (Intel Xeon).", "PBEsol permittivity and Born charges by perturbation theory in VASP, 2 runs (40 atoms): 2,785 to 4,904 s each on 32 vCPUs (AMD EPYC, Intel Xeon).", "r²SCAN+rVV10 forces on displaced atoms in VASP, 7 runs (40 atoms): 1,308 to 2,400 s each on 32 vCPUs (AMD EPYC, Intel Xeon).", "r²SCAN+rVV10 relaxation under constant forces in VASP, 4 runs (40 atoms): 1,015 to 3,385 s each on 32 vCPUs (AMD EPYC, Intel Xeon).", "r²SCAN+rVV10 levels on a fine mesh in VASP (40 atoms): 1,933 s on 32 vCPUs (Intel Xeon).", "PBEsol relaxation under constant forces in VASP, 2 runs (40 atoms): 660 to 722 s each on 32 vCPUs (AMD EPYC).", "PBEsol levels on a fine mesh in VASP, 2 runs (40 atoms): 920 to 991 s each on 32 vCPUs (AMD EPYC).", "LDA relaxation in VASP (40 atoms): 746 s on 32 vCPUs (AMD EPYC).", "LDA forces on displaced atoms in VASP, 3 runs (40 atoms): 308 to 2,759 s each on 32 vCPUs (AMD EPYC).", "LDA permittivity and Born charges by perturbation theory in VASP (40 atoms): 2,059 s on 32 vCPUs (AMD EPYC).", "LDA relaxation under constant forces in VASP, 2 runs (40 atoms): 440 to 651 s each on 32 vCPUs (AMD EPYC, Intel Xeon).", "LDA levels on a fine mesh in VASP (40 atoms): 661 s on 32 vCPUs (AMD EPYC).", "HSE06 single point in VASP, 3 runs (20 to 40 atoms): 475 to 1,226 s each on 32 vCPUs (AMD EPYC, Intel Xeon).", "dielectric-dependent hybrid single point in VASP (40 atoms): 1,274 s on 32 vCPUs (AMD EPYC).", "PBEsol relaxation in VASP, 5 runs (20 atoms): 95 to 377 s each on 16 vCPUs (AMD EPYC, Intel Xeon).", "PBEsol forces on displaced atoms in VASP, 3 runs (20 atoms): 807 to 1,445 s each on 16 vCPUs (AMD EPYC, Intel Xeon).", "r²SCAN+rVV10 relaxation in VASP, 2 runs (20 atoms): 641 to 903 s each on 16 vCPUs (AMD EPYC).", "PBEsol permittivity and Born charges by perturbation theory in VASP, 2 runs (20 atoms): 1,447 to 1,710 s each on 16 vCPUs (AMD EPYC).", "r²SCAN+rVV10 forces on displaced atoms in VASP, 5 runs (20 atoms): 616 to 948 s each on 16 vCPUs (AMD EPYC, Intel Xeon).", "LDA relaxation in VASP, 2 runs (20 atoms): 342 to 854 s each on 16 vCPUs (AMD EPYC).", "LDA forces on displaced atoms in VASP, 2 runs (20 atoms): 964 to 1,448 s each on 16 vCPUs (AMD EPYC).", "PBEsol levels on a fine mesh in VASP, 2 runs (20 atoms): 129 to 168 s each on 16 vCPUs (Intel Xeon)."]}